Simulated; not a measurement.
{"formula": "PbSnTe2", "space_group": "R3m", "property": "point defect", "of": {"defect": "Gd on Sn's site"}, "method": {"name": "HSE06 supercell at one k-point, with the atoms held where r²SCAN+rVV10 left them after a search in PBEsol, and corrected for its size, with the 4f electrons of Gd held in the core, as many as Gd³⁺ has", "program": "VASP 6.6.1, with our DFT code for the band gap and the permittivities, our DFT code for the step to the valence-band top, and pydefect 0.10.1 for the correction", "known_error": "This sort of defect wasn't checked systematically, but donors' levels deeper than 0.1 eV were 0.3 eV from measured ones on average, and anion vacancies' 0.5 eV; any level at which the 4f shell of Gd gains or loses an electron is missing, and so is any charge that needs one. Any check of this hybrid's levels against measurement, here or in the notes, used r²SCAN's step from the supercell's highest filled level to the valence-band top. None was repeated with the hybrid's own step, which is used here. That step is calculated in our DFT code, and is taken to be the same in VASP."}, "notes": ["Charges from +1 to −1 were calculated, in a supercell of 48 atoms whose images lie 12.2 Å apart. There, at one mean-value k-point, away from Γ, VASP relaxed ten defect structures with PBEsol, and then, with r²SCAN+rVV10, the best at each charge that the defect held. A relaxation stops, often at its first step in the second functional, once it is predicted to gain under 4 meV more in the first or 8 meV in the second, and that gain is counted. One that runs out of steps may have up to 50 meV left. The size correction (after Kumagai and Oba) uses a static permittivity of 37 to 45 by axis.", "The 4f electrons of Gd are held in the core, so any band edge, level or trapping that they would bring is left out.", "Only the nearest neighbours are listed, so longer bonds may be left out.", "The remaining notes are on the crystal's structure and ground state.", "Without spin–orbit coupling, the gap in r²SCAN+rVV10 of a compound of Pb, Bi or Po can be far wider than the real one, as it is in PbTe and Bi₂Te₃.", "With spin–orbit coupling a gap in r²SCAN+rVV10 is usually too narrow, so it needn't be nearer the real one than the gap without."], "caution": "Some of these results are doubtful; see the notes after them.", "values": {"host_band_gap_eV": 0.53, "stable_charges": [1, 0], "further_charges_may_be_stable": true, "transition_levels": [{"charges": "+1/0", "above_valence_band_eV": null, "below_conduction_band_eV": null}]}, "structure": {"cell": {"a": 4.42, "c": 24.235}, "sites": [["Pb", "3a", 0, 0, 0], ["Sn", "3a", 0, 0, 0.172], ["Te", "3a", 0, 0, 0.5937], ["Te", "3a", 0, 0, 0.7713]], "relaxed_in": "r²SCAN+rVV10", "starting_structure": "a calculated one from the Alexandria database"}, "ground_state": {"method": "r²SCAN+rVV10", "program": "our DFT code", "energy_above_hull_meV_per_atom": 58, "magnetic_order": "none"}, "notes_on_the_results": {"notes": ["VASP then ran HSE06 on two of the defect's structures and on the perfect cell, with the atoms held. Those are the states that were stable in r²SCAN or might become so, and the hybrid hasn't tested any other charge. The valence-band top is the perfect cell's highest level, moved by HSE06's own step from its k-point to the true top, and the gap of 0.5 eV is HSE06's by our DFT code. Spin–orbit coupling is left out, and may narrow that gap by up to about 1 eV. The step from the perfect cell's highest filled level to the valence-band top is 0.08 eV, by two HSE06 runs in our DFT code on r²SCAN+rVV10's structures: the perfect supercell at its one k-point, and the crystal's own cell on a k-mesh. Having only one k-point shifts that level, usually downwards through the exact exchange, and counting the step from it cancels that error.", "As the Fermi level rises through the gap, the defect's charge goes from +1 to 0. (+1/0) isn't settled: at a charge of 0, not every starting structure settled in the search for a distortion that traps its electron. It isn't known whether the defect can turn negative.", "Counting from the valence-band top, the study from r²SCAN+rVV10's energies, in the same gap, has (+1/0) not settled. That study's figures are by VASP, with Gd's 4f electrons in the core.", "At a charge of +1, it has 6 Te at 3.12 to 3.15 Å, where Sn had 6 Te at 3.03 to 3.33 Å, and lies 0.3 Å off the site.", "In HSE06 some of the charge is in a band at a charge of 0, so that state is left out.", "These further numbers aren't settled. A state at a charge of 0 isn't counted, since some of the charge is in a band. If it is counted, then by HSE06's own states, at +1 and 0, (+1/0) lies 0.10 eV below the conduction-band bottom. The energy of so spread an electron depends on the cell. At its one k-point, the perfect crystal's lowest empty level lies 0.05 eV above the conduction-band bottom, and the electron gains up to 0.08 eV by exchange with itself.", "The remaining notes are on the crystal's structure and ground state.", "Another structure of this formula, one from the Materials Project in space group R-3m, lies 53 meV per atom below the crystal."]}, "run_times": {"this_property": ["Our DFT code, r²SCAN single point, 2 runs (4 atoms): 5 s (75 k-points) and 8 s (338 k-points) on 4 vCPUs (AMD EPYC).", "Our DFT code, r²SCAN single point with band energies, 5 runs (4 atoms, 196 k-points): from 5 s (bands at 4 k-points) to 13 s (bands at 99 k-points) on 4 vCPUs (AMD EPYC), summing to 41 s.", "Our DFT code, HSE06 single point with band energies (4 atoms, 108 k-points, bands at 9 k-points): 86 s on 16 vCPUs (AMD EPYC).", "Our DFT code, r²SCAN DFPT Γ-point phonons, permittivity and Born charges with their ground state (4 atoms, 196 k-points, 784-point k-mesh for the density and further k-points of its own for the field's response): 44 s on 16 vCPUs (AMD EPYC).", "pydefect, finite-size charge corrections, 11 runs: 2 to 4 s each on 4 vCPUs, summing to 32 s.", "Our DFT code, HSE06 single point of the perfect supercell for the step to the valence-band top (48 atoms, 1 k-point): 64 s on 16 vCPUs (Intel Xeon).", "Our DFT code, HSE06 single point with band edges for the step to the valence-band top (4 atoms, 147 k-points): 66 s on 16 vCPUs (Intel Xeon).", "Its runs, timed or not, include those on the perfect crystal, and the semilocal search for the defect's structures."]}}